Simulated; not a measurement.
{"formula": "Y4PtGa12", "space_group": "Im-3m", "property": "orbital make-up of the electronic states", "method": {"name": "r²SCAN, with Löwdin's projections of the states", "program": "our DFT code", "known_error": "In our tests on 61 crystals, our DFT code and VASP agreed within 0.05 eV on a centre and 1 point on a share nine times in ten, but another choice of orbitals often changes a share by 10 to 60% of itself, and typically moves a centre by 0.1 eV, or by 0.3 for an early metal's d and 0.7 for a metal's p."}, "notes": ["Our DFT code projects the states on free atoms' orbitals, made orthogonal by Löwdin's method, and our own script averages over energy, so counts and shares are approximate.", "A shell's centre is the mean energy of the middle 80% of its filled states, over all its element's atoms, and its marks are the means around their 10% and 90% points. Its count includes its share of the bonds, so a formally empty shell has one too.", "Energies are from the Fermi level, and states are counted down to −12 eV, or −17 for Y 4d, Ga 4s and Ga 4p. A shell may have gaps between its marks, so its centre is a mean and needn't be a level. Weight in a distant band can pull a mark far out, and the centre too.", "Densities of states are of both spins, and are converged to about 5%, except beside narrow peaks and in dips. Those at the Fermi level are averaged over about 0.1 eV, so beside a steep edge they take in its tail.", "The rest of the states lies in shells that aren't named, such as most elements' outer s, or in no orbital, as between the atoms. Most metals' empty p shells aren't projected on, so their neighbours' counts and shares take in part of that weight.", "The d shell of Y is wide enough to take in part of the neighbours' states, so its weight in the filled states and at the Fermi level can be too high.", "These states are calculated without spin–orbit coupling, which would split Pt 5d."], "structure": {"cell": {"a": 8.573}, "sites": [["Y", "8c", 0.25, 0.25, 0.25], ["Pt", "2a", 0, 0, 0], ["Ga", "12d", 0.25, 0, 0.5], ["Ga", "12e", 0.2982, 0, 0]], "relaxed_in": "r²SCAN", "starting_structure": "a calculated one from the Materials Project"}, "values": {"filled_shells": {"Y 4d": {"electrons_per_atom": 2.3, "centre_eV": -2.78, "lower_mark_eV": -7.1, "upper_mark_eV": -0.7}, "Pt 5d": {"electrons_per_atom": 8.9, "centre_eV": -4.09, "lower_mark_eV": -5.7, "upper_mark_eV": -2.3}, "Ga 4s": {"electrons_per_atom": 1.1, "centre_eV": -6.5, "lower_mark_eV": -9.9, "upper_mark_eV": -2.2}, "Ga 4p": {"electrons_per_atom": 2.0, "centre_eV": -3.53, "lower_mark_eV": -8.3, "upper_mark_eV": -0.9}}, "states_at_the_fermi_level_per_eV_per_atom": 0.19, "mean_states_per_eV_per_atom_in_ranges_from_the_fermi_level": {"−1.5 to 0 eV": 0.38, "−0.3 to 0 eV": 0.21, "0 to 0.3 eV": 0.26, "0 to 1.5 eV": 0.3}, "shares_at_the_fermi_level_percent": {"Ga 4p": 47, "Y 4d": 28, "Ga 4s": 18, "Pt 5d": 3, "the rest": 4}, "states_at_the_fermi_level_per_eV_per_atom_of_its_element": {"Y 4d": 0.23, "Pt 5d": 0.085, "Ga 4s": 0.049, "Ga 4p": 0.13}}, "ground_state": {"method": "r²SCAN", "program": "our DFT code", "energy_above_hull_meV_per_atom": 0, "magnetic_order": "none"}, "notes_on_the_results": {"notes": ["Within 1.5 eV of the Fermi level the density of states, per eV and atom and averaged over about 0.1 eV, is highest (0.68) at the lower end of that range. Within 1.5 eV of the Fermi level it is lowest (0.17) at −0.05 eV."]}, "run_times": {"this_property": ["Our DFT code, r²SCAN single point with density of states (17 atoms, 6×6×6 k-mesh, 11×11×11 k-mesh for the density of states): 18 s on 16 vCPUs (AMD EPYC)."]}}